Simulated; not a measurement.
{"formula": "Hg3CdS4", "space_group": "Pmn2_1", "property": "band gap", "method": {"name": "HSE06, without phonons or spin–orbit coupling, but for the values that name the coupling", "program": "dft"}, "notes": ["The change that spin–orbit coupling makes to the gap is from HSE06 made self-consistent with it."], "structure": {"cell": {"a": 8.323, "b": 7.209, "c": 6.791}, "sites": [["Hg", "2a", 0, 0.1672, 0], ["Hg", "4b", 0.2497, 0.3333, 0.4999], ["Cd", "2a", 0, 0.8327, 0.4997], ["S", "2a", 0, 0.1641, 0.6231], ["S", "2a", 0, 0.8332, 0.1262], ["S", "4b", 0.2486, 0.6673, 0.6229]], "relaxed_in": "r²SCAN+rVV10", "starting_structure": "a calculated one from the Alexandria database"}, "values": {"band_gap_eV": 0.89, "gap_type": "direct", "valence_top_at": "Γ", "conduction_bottom_at": "Γ", "least_direct_gap_eV": 0.89, "band_gap_with_spin_orbit_eV": 0.87, "least_direct_gap_with_spin_orbit_eV": 0.87}, "ground_state": {"method": "r²SCAN+rVV10", "program": "dft", "energy_above_hull_meV_per_atom": 36, "band_gap_eV": 0.27, "band_gap_with_spin_orbit_eV": 0.23, "magnetic_order": "none"}, "notes_on_the_results": {"notes": ["The coupling changes the ground state's gap, and its direct gaps on average, by so little that the bands are taken not to be inverted by it."], "on_the_method": {"known_error": "In our tests on 27 semiconductors to which it gave under 1 eV, HSE06 missed the measured gap by 0.2 eV on average."}}, "run_times": {"this_property": ["HSE06 single point with band energies, 2 runs (16 atoms, 54 k-points): 45 s (bands at 3 k-points) and 69 s (bands at 4 k-points) on 32 vCPUs (AMD EPYC).", "HSE06 single point with band energies, 4 runs (16 atoms): from 27 s (12 k-points, bands at 2 k-points) to 78 s (3×3×3 k-mesh, bands at 7 k-points) on 16 vCPUs (AMD EPYC), summing to 3.2 min.", "HSE06+SOC single point (16 atoms, 3×3×3 k-mesh): 1.9 min on 32 vCPUs (AMD EPYC).", "HSE06+SOC single point with band energies (16 atoms, 3×3×3 k-mesh, bands at 7 k-points): 14 min on 16 vCPUs (AMD EPYC).", "Together these used 6.5 vCPU-hours."]}}